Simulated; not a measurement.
{"formula": "Sc2Se3", "space_group": "C2/m", "property": "Seebeck coefficient against doping and temperature", "of": {"carriers": "holes"}, "method": {"name": "Boltzmann equation at a constant relaxation time, on HSE06's bands with spin–orbit coupling, as our own script fitted them to its levels and r²SCAN's", "program": "The DFT code and BoltzTraP2 26.3.1", "known_error": "In our tests on 16 doped crystals with gaps under 1 eV in r²SCAN, it missed 66 measured coefficients by 20 μV/K in the median, and nine in ten by under 70."}, "notes": ["Each mass is that of one parabolic band with as many holes and the same conductivity or Seebeck coefficient.", "The values without an axis are for grains of all orientations side by side. In so low a symmetry the axes are the conductivity's principal ones, which are found anew at each doping and temperature.", "While one sign of carrier conducts, the coefficient depends on how the relaxation time changes with energy, and not on its length. The second set of values has scattering in proportion to the density of states, which in doped crystals missed measurements by more, nearly always falling short, and sometimes had the wrong sign.", "The highest power factor is sought among the dopings of 10¹⁷ to 10²¹ per cm³ that give the coefficient the carriers' own sign, and leave the Fermi level within 0.5 eV of the gap.", "Doping only moves the Fermi level in the static crystal's bands, which is crude at 10²¹ per cm³. Phonon drag and polarons are left out, and whether the crystal can be so doped or so heated isn't calculated."], "structure": {"cell": {"a": 6.67, "b": 11.542, "c": 6.666, "beta": 109.55}, "sites": [["Sc", "2a", 0, 0, 0], ["Sc", "2d", 0, 0.5, 0.5], ["Sc", "4g", 0, 0.3339, 0], ["Se", "4i", 0.2565, 0, 0.7514], ["Se", "8j", 0.2487, 0.3362, 0.7553]], "relaxed_in": "r²SCAN", "starting_structure": "a calculated one from the Alexandria database"}, "values": {"net_doping_per_cm3": [1e+18, 1e+19, 1e+20, 1e+21], "seebeck_coefficient_microvolt_per_K": {"300 K": [439, 246, 90, 25], "600 K": [533, 337, 156, 52], "900 K": [589, 394, 206, 79]}, "seebeck_coefficient_with_scattering_by_density_of_states_microvolt_per_K": {"300 K": [382, 195, 54, -2], "600 K": [475, 279, 105, 3], "900 K": [526, 330, 144, 14]}, "seebeck_coefficient_by_axis_microvolt_per_K": {"best conducting": {"300 K": [441, 248, 91, 27], "600 K": [535, 339, 158, 56], "900 K": [592, 397, 210, 84]}, "second": {"300 K": [433, 250, 91, 27], "600 K": [536, 339, 158, 56], "900 K": [592, 397, 210, 84]}, "third": {"300 K": [443, 241, 87, 19], "600 K": [528, 332, 152, 41], "900 K": [581, 386, 198, 65]}}, "conductivity_over_relaxation_time_1e18_per_ohm_m_s": {"300 K": [0.061, 0.61, 5.6, 37], "600 K": [0.056, 0.56, 5.3, 36], "900 K": [0.052, 0.51, 4.9, 35]}, "conductivity_over_relaxation_time_by_axis_1e18_per_ohm_m_s": {"best conducting": {"300 K": [0.062, 0.62, 5.9, 41], "600 K": [0.059, 0.58, 5.5, 40], "900 K": [0.054, 0.54, 5.2, 39]}, "second": {"300 K": [0.061, 0.6, 5.7, 40], "600 K": [0.057, 0.56, 5.4, 39], "900 K": [0.053, 0.52, 5.0, 38]}, "third": {"300 K": [0.06, 0.6, 5.3, 31], "600 K": [0.054, 0.53, 4.9, 30], "900 K": [0.048, 0.47, 4.4, 28]}}, "undoped_seebeck_coefficient_microvolt_per_K": {"600 K": -98, "900 K": -83}, "undoped_seebeck_coefficient_with_scattering_by_density_of_states_microvolt_per_K": {"600 K": 255, "900 K": 182}, "undoped_seebeck_coefficient_by_axis_microvolt_per_K": {"best conducting": {"600 K": -200, "900 K": -148}, "second": {"600 K": -126, "900 K": -71}, "third": {"600 K": 60, "900 K": -21}}, "undoped_conductivity_over_relaxation_time_1e18_per_ohm_m_s": {"600 K": 3.4e-05, "900 K": 0.0036}, "undoped_conductivity_over_relaxation_time_by_axis_1e18_per_ohm_m_s": {"best conducting": {"600 K": 3.7e-05, "900 K": 0.0039}, "second": {"600 K": 3.5e-05, "900 K": 0.0037}, "third": {"600 K": 3e-05, "900 K": 0.0033}}, "undoped_carriers_of_each_sign_per_cm3": {"600 K": 290000000000000.0, "900 K": 3.3e+16}, "fermi_level_below_the_valence_band_top_eV": {"300 K": [-0.06, 0.0, 0.11, 0.42], "600 K": [-0.19, -0.06, 0.09, 0.41], "900 K": [-0.34, -0.16, 0.05, 0.39]}, "conductivity_mass_in_electron_masses": {"300 K": [0.46, 0.46, 0.5, 0.76], "600 K": [0.5, 0.5, 0.53, 0.77], "900 K": [0.55, 0.55, 0.58, 0.8]}, "seebeck_mass_in_electron_masses": {"300 K": [0.66, 0.66, 0.68, 0.83], "600 K": [0.68, 0.68, 0.7, 0.87], "900 K": [0.71, 0.71, 0.73, 0.91]}, "highest_power_factor_over_relaxation_time_1e10_W_per_m_K2_s": {"300 K": 4.9, "600 K": 13, "900 K": 23}, "doping_at_that_power_factor_per_cm3": {"300 K": 5e+19, "600 K": 1e+20, "900 K": 3e+20}, "seebeck_coefficient_at_that_power_factor_microvolt_per_K": {"300 K": 134, "600 K": 139, "900 K": 136}, "gap_of_these_bands_eV": 1.24}, "ground_state": {"method": "r²SCAN", "program": "dft", "energy_above_hull_meV_per_atom": 0, "magnetic_order": "none"}, "notes_on_the_results": {"notes": ["The bands are r²SCAN's, corrected by a fit to HSE06's own levels at 40 k-points. Near the edges the fit misses a point that is left out of it by about 2 meV, on average.", "The bands have a gap of 1.24 eV, against a gap of 0.79 eV in r²SCAN with spin–orbit coupling.", "Within 0.3 eV of their top, the valence bands have maxima at Γ (one valley, shared by 2 bands).", "The sums count the calculated bands' states within 1.2 eV of the band edges, with BoltzTraP2's limit on the Fermi function's argument (fd._FD_XMAX) set to 60. For the second set, our script finds the mean squared velocity at each energy in bins of 0.005 meV, on up to eight randomly shifted k-meshes.", "BoltzTraP2 interpolated the bands from 399 k-points that symmetry leaves distinct, and misses further points near the edges by about 1 meV. As a check, the sums were repeated with those further points in the interpolation, with other random shifts. That changes the given tables of Seebeck coefficients and conductivities by 2% or less, with a coefficient's size taken as at least 86 μV/K and at most 500.", "The undoped values hang on the gap, and the coefficient above all on the assumption that electrons and holes have the same relaxation time. At 600 and 900 K the two sets disagree even in its sign, so the bands alone don't settle it. At 600 and 900 K they hold only for a perfect crystal, since a real one's defects can outnumber so few carriers. At 300 K so few carriers cross the gap that they aren't given.", "The remaining notes are on the crystal's structure and ground state.", "At its size, the gap in r²SCAN is typically 20 to 40% too narrow, by our tests, and can be under half the real one."]}, "run_times": {"this_property": ["r²SCAN+SOC single point with band energies, 8 runs (10 atoms, 84 k-points): from 15 s (bands at 4 k-points) to 41 s (bands at 98 k-points) on 16 vCPUs (AMD EPYC), summing to 3.7 min.", "Gaussian-process model of a hybrid's correction to the bands, 3 runs: 1 to 2 s each on 4 vCPUs (AMD EPYC), summing to 5 s.", "HSE06+SOC single point with band energies, 3 runs (10 atoms, 3×3×3 k-mesh, light settings): from 1.8 min to 2.0 min (both of those: bands at 9 k-points) on 16 vCPUs (AMD EPYC), summing to 5.7 min.", "BoltzTraP2, band interpolation and Boltzmann transport, 2 runs (10 atoms, 6 bands): 14 s (439 irreducible k-points) and 15 s (399 irreducible k-points) on 4 vCPUs (AMD EPYC).", "BoltzTraP2, band interpolation and search for valleys (10 atoms, 6 bands, 399 irreducible k-points): 4 s on 4 vCPUs (AMD EPYC).", "Together these used 2.6 vCPU-hours."]}}